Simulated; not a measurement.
{"formula": "Co3Sn2S2", "space_group": "R-3m", "property": "sound speeds, the Debye temperature, and rough estimates of the thermal conductivity", "method": {"name": "Christoffel's equation for sound, starting from the crystal as relaxed in RPBE", "program": "dft", "run_in": "RPBE", "by_quantity": ["Debye temperature, longitudinal speed of sound, transverse speed of sound: RPBE, from the elastic constants"], "in_general": "The elastic constants, from strained cells in the ground state's own method, give the speeds and the Debye temperature. Cahill's model gives the conductivity of a glass, and Slack's formula a rough one for the crystal, with no scattering calculated and the anharmonicity guessed from Poisson's ratio. In our test on 51 measured crystals, with r²SCAN's elastic constants, Slack's was typically off by a factor of 2.6, either way. The ground state's own program gives the stresses. Our own scripts fit the elastic constants to them, and apply the published formulas.", "caveats": ["The ground state's runs didn't search the filling of the open d or f shell, so a state of lower energy, perhaps with a gap, may have been missed."]}, "structure": {"cell": {"a": 5.444, "c": 13.29}, "sites": [["Co", "9d", 0.5, 0, 0.5], ["Sn", "3a", 0, 0, 0], ["Sn", "3b", 0, 0, 0.5], ["S", "6c", 0, 0, 0.2796]], "relaxed_in": "RPBE", "starting_structure": "a measured one from the Crystallography Open Database"}, "values": {"longitudinal_sound_speed_of_a_polycrystal_in_km/s": 4.79, "shear_sound_speed_of_a_polycrystal_in_km/s": 2.72, "Debye_mean_of_the_sound_speeds_in_km/s": 3.02, "highest_sound_speed_in_any_direction_in_km/s": 5.02, "lowest_sound_speed_in_any_direction_in_km/s": 2.41, "acoustic_impedance_of_a_polycrystal_in_MRayl": 33.5, "Debye_temperature_from_the_elastic_constants_in_K": 355, "least_lattice_thermal_conductivity_at_300_K_by_Cahill's_model_in_W/(m_K)": 0.81, "lattice_thermal_conductivity_at_300_K_by_Slack's_formula_in_W/(m_K)": null}, "notes_on_the_results": {"notes": ["Sound, from the elastic constants by the DFT code's RPBE: in a polycrystal 4.79 km/s lengthwise and 2.72 in shear, from a bulk modulus of 91.1 GPa, a shear modulus of 51.8 GPa and a density of 6.99 g/cm³. Its acoustic impedance is 33.5 MRayl.", "The three waves' speeds in km/s are 4.70, 2.96 and 2.41 along a; 5.02, 2.86 and 2.86 along c. Over all directions they range from 2.41 to 5.02.", "Debye temperature: 355 K, from a mean speed of 3.02 km/s, which is over the single crystal's directions and weights the slowest waves most.", "Cahill's model gives 0.81 W/(m K) at 300 K for the conductivity that its lattice would have as a glass, which is roughly the least that it could have.", "In RPBE it is a metal, whose electrons carry and scatter heat, so Slack's estimate is left out."]}, "run_times": {"this_calculation": ["RPBE relaxation in a fixed cell for the elastic constants, 5 runs (7 atoms, 13×13×13 k-mesh, spin-polarised): from 76 s (2 steps) to 4.5 min (3 steps) on 16 vCPUs, summing to 16 min."]}}